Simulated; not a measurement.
{"formula": "Y2NiAu3Al4", "space_group": "P-4m2", "property": "electric field gradients and quadrupole couplings", "method": {"name": "r²SCAN", "program": "our DFT code", "known_error": "These runs use's own PAW data, which differ from the ground state's."}, "notes": ["The gradients are for atoms at rest. Vzz is the tensor's principal value of largest size. A coupling is the size of eQVzz/h, for the isotope's tabulated quadrupole moment Q (Stone, IAEA, INDC(NDS)-0833, 2021). A site's number counts its element's sites in the structure's order.", "Spin–orbit coupling is left out, which can move the gradients at and beside Au. In our tests it moved some heavy elements' by next to nothing, and Bi's in Bi₂Se₃ by over half.", "At Y, Ni, Al1, Al2 and Al3, a coarser mesh of k-points may change the gradient by up to a quarter, or by 0.04 × 10²¹ V/m² where it is small."], "caution": "Some of these results are doubtful; see the notes after them.", "structure": {"cell": {"a": 4.222, "c": 10.488}, "sites": [["Y", "2g", 0, 0.5, 0.2415], ["Ni", "1a", 0, 0, 0], ["Au", "1b", 0.5, 0.5, 0], ["Au", "2g", 0, 0.5, 0.6401], ["Al", "1c", 0.5, 0.5, 0.5], ["Al", "1d", 0, 0, 0.5], ["Al", "2g", 0, 0.5, 0.8774]], "relaxed_in": "r²SCAN", "starting_structure": "a calculated one from the Alexandria database"}, "values": {"sites": {"Y": {"Vzz_1e21_V_per_m2": 3.25, "asymmetry": 0.24}, "Ni": {"Vzz_1e21_V_per_m2": -1.18, "asymmetry": 0.0, "isotope": "61Ni", "quadrupole_coupling_size_MHz": 4.63, "highest_NQR_line_MHz": 2.32}, "Au1": {"Vzz_1e21_V_per_m2": -2.29, "asymmetry": 0.0, "Vzz_axis": "along c", "isotope": "197Au", "quadrupole_coupling_size_MHz": 30.2, "highest_NQR_line_MHz": 15.1}, "Au2": {"Vzz_1e21_V_per_m2": 6.06, "asymmetry": 0.22, "Vzz_axis": "along c (towards a neighbouring Al)", "isotope": "197Au", "quadrupole_coupling_size_MHz": 80.2, "highest_NQR_line_MHz": 40.4}, "Al1": {"Vzz_1e21_V_per_m2": -0.4, "asymmetry": 0.0, "isotope": "27Al", "quadrupole_coupling_size_MHz": 1.43, "highest_NQR_line_MHz": 0.429}, "Al2": {"Vzz_1e21_V_per_m2": -0.44, "asymmetry": 0.0, "isotope": "27Al", "quadrupole_coupling_size_MHz": 1.57, "highest_NQR_line_MHz": 0.472}, "Al3": {"Vzz_1e21_V_per_m2": -0.14, "asymmetry": 0.16, "isotope": "27Al", "quadrupole_coupling_size_MHz": 0.487, "highest_NQR_line_MHz": 0.145}}}, "ground_state": {"method": "r²SCAN", "program": "our DFT code", "energy_above_hull_meV_per_atom": 60, "magnetic_order": "none"}, "notes_on_the_results": {"notes": ["At Au1, a coarser mesh of k-points changes the gradient by 14%.", "By Löwdin's projections in our DFT code, Au1's d orbitals hold 9.55 electrons, and dxy + dx²−y² − (dxz + dyz)/2 − dz² is 0.00, with z along the axis of Vzz; Au2's d orbitals hold 9.54 electrons, and dxy + dx²−y² − (dxz + dyz)/2 − dz² is +0.01, with z along the axis of Vzz. These counts move charge from anions to cations, so they compare only between sites with like neighbours, and to about 0.03 electron. A positive imbalance makes Vzz more positive, but uneven p orbitals, which aren't counted, often outweigh it.", "The gradient at Au1 and Au2 is less sure than the known error says. Those of linear gold(I) were 11 to 38% too small, and those of square-planar gold(III) up to 1.9 mm/s off, most of all where the measured one is near zero.", "The gradient at Ni is less sure than the known error says. In our repeats of gradients over 0.3 × 10²¹ V/m² that passed our other checks, our DFT code's and VASP's sizes differed by over a quarter at 17 of 48 sites of Ni, against 4% of the sites of most other elements."]}, "run_times": {"this_property": ["Our DFT code, r²SCAN single point with electric field gradients (10 atoms, 2,250 k-points): 2.7 min on 4 vCPUs (Intel Xeon).", "Our DFT code, r²SCAN single point with electric field gradients on a coarser k-mesh as a check (10 atoms, 968 k-points): 1.7 min on 4 vCPUs (Intel Xeon).", "Our DFT code, r²SCAN single point (10 atoms, 486 k-points): 38 s on 4 vCPUs (AMD EPYC).", "Together these used 20 vCPU-minutes."]}}